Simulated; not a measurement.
{"formula": "LaCeO2S", "space_group": "P3m1", "property": "magnetic ground state among collinear orders", "method": {"name": "r²SCAN", "program": "dft", "known_error": "On compounds of Ce, Yb and the actinides in our tests, it told rightly whether a magnet has a net moment or is an antiferromagnet in 29 of 41, and gave moments to 30 of 43 that have no magnetic order. Its competing phases and elements may have used any of our builds. Put on one zero, their energies agreed within 0.13 meV per atom in nine of ten, but about one magnetic run in fifty ended in another state."}, "notes": ["The moments are spins alone, and a site's is that within a sphere whose radius is about 0.4 of its atom's shortest bond.", "r²SCAN leaves the 4f electron of trivalent Ce at the Fermi level, which can make an insulator a metal. A partly filled 4f shell has several states in r²SCAN, and a calculation can end in one that is up to 0.1 eV per atom above the lowest.", "Beside the open 4f shell of trivalent Ce, Eu or Yb, the gap in r²SCAN usually opens at the 4f levels, and was 4 to 8 times too narrow in our tests on five oxides.", "The moment on Ce is the spin alone, without the orbital moment, which opposes the spin and is usually larger."], "caution": "Some of these results are doubtful; see the notes after them.", "values": {"magnetic_order": "ferromagnetic", "kind_of_order_is_decided_in_this_method": false, "net_moment_μB_per_formula_unit": 1.0, "magnetisation_T": 0.12, "site_moments_μB": {"Ce": 0.91}, "list_of_orders_from_another_structure_or_filling": [{"order": "spins opposed in 2/3 of the Ce–Ce pairs at 4.02 Å, none at 6.92 Å and 1/3 at 6.96 Å", "energy_meV_per_magnetic_atom": -63}, {"order": "spins opposed in 2/3 of the Ce–Ce pairs at 4.02 Å, all at 6.92 Å and 1/3 at 6.96 Å", "energy_meV_per_magnetic_atom": -63}, {"order": "parallel spins", "energy_meV_per_magnetic_atom": 0}, {"order": "spins opposed in none of the Ce–Ce pairs at 4.02 Å, all at 6.92 Å and none at 6.96 Å", "energy_meV_per_magnetic_atom": 0.4}]}, "structure": {"cell": {"a": 4.027, "c": 6.925}, "sites": [["La", "1a", 0, 0, 0], ["Ce", "1b", "1/3", "2/3", 0.4379], ["O", "1a", 0, 0, 0.3489], ["O", "1b", "1/3", "2/3", 0.0928], ["S", "1c", "2/3", "1/3", 0.7149]], "relaxed_in": "r²SCAN", "starting_structure": "a calculated one from the Open Quantum Materials Database"}, "ground_state": {"method": "r²SCAN", "program": "dft", "energy_above_hull_meV_per_atom": 1}, "notes_on_the_results": {"notes": ["By their coarse meshes of k-points, the list's energies can be several meV off.", "The magnetic order is undecided, since an order that lay near or below parallel spins in rougher runs has no final run on this structure. The values are for the lowest that has one.", "This is the lowest state found from seven collinear starts. The list's distances and energies, per Ce, are from rougher runs with fewer k-points, on the structure to which parallel spins first relaxed. With the two compared states relaxed and with the full k-points, the best other state (spins opposed in 2/3 of the pairs at 4.02 Å, all at 6.92 Å and 1/3 at 6.96 Å) lies 1.9 meV per Ce higher. The list leaves out further states, from +2.5 up.", "Parallel spins gain 74 meV per Ce in another structure, to which an opposed order led. Much of that gain may come from another filling of the f orbitals, and not from the atoms' moves.", "Another order, which lay 0.4 meV per Ce above parallel spins in the rougher runs, has no final run on this state's structure. So their lead may be smaller.", "The list is from before parallel spins gained 74 meV per Ce, so its differences hold much of that gain, and aren't couplings of the spins."]}}